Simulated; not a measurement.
{"material": "amorphous SiO₂/largely crystalline HfO₂ with an oxide layer of 50% V and 50% Y, at 3.6×10¹⁴ cations/cm²", "family": "thinner and thicker dipole layers between amorphous silica and largely crystalline hafnia", "design": {"dopant": "V", "codopant": "Y", "share": 50, "cations": 4}, "added_cations_1e14_per_cm2": {"V": 1.81, "Y": 1.81}, "method": "Learned potentials made this structure. NEP89 quenched the two films, and PET-MAD relaxed them, and then, with every mass set to 25 u, melted the middle of the stack at 5000 K, held it at 3200 K for 4.5 ps, cooled it to 1400 K in 9 ps and then to 100 K, and relaxed it. r²SCAN at 500 eV (PAW, Γ point, dipole correction) then relaxed it for up to 12 steps, towards 0.12 eV/Å. Atoms tagged 0 stayed where the potentials put them, and those tagged 2 moved as one body. The undoped stacks' and crystalline oxides' values were calculated beforehand in the DFT code, with the same PAW files. A threshold shift is the vacuum step of a blank, which is the same stack with a layer of HfO₂, less this stack's. The blank's layer has as many cations as this one. What HSE06 adds to the blank is taken from a blank with eight. No cell was tested for whether bonds still join the silica to the hafnia.", "check_against_measurements": "At this dose the method failed its check. With La, Al and Y, mean shifts from the blank were 0.165 V off, where predicting no shift gives 0.166, though the three came out in the measured order. From the stack with no layer, which wasn't the check's zero, they were 0.05 V off. The measured values were interpolated or scaled from other doses, and the other elements and quantities are unchecked at this one. No measured shift was compared for V. Measured with Y alone, in other stacks: −0.14 V for 0.1 nm of its oxide, and −0.22 V for 0.7 nm (Zheng et al., IEEE Transactions on Electron Devices, 2022).", "limits": "There is no silicon channel, gate metal or fixed charge, and the layer was put at the interface by hand. The potentials have no explicit long-range electrostatics. PET-MAD's energies favour large dipoles more than r²SCAN's do, so it probably exaggerates differences between layers. The slab's free faces can set its gap. The melt's height is fixed by an assumed volume for each oxide, which the added thickness mostly repeats.", "note": "This is one small glass. Its step scatters from glass to glass by 0.6 to 1.2 V, depending on the layer, so only the mean of many is a prediction. A state's shares are as the DFT code divides it among the atoms, and another division would give other shares.", "zero_of_the_shifts": "The blank only adds HfO₂ to HfO₂, which should shift nothing, yet its vacuum step lies 0.21 ± 0.05 V from that of the stack with no layer, for an unknown cause. So the zero of these shifts is unsure by about that much, and those from the blank were mostly more negative than the measured ones. This layer's mean shift is negative from the blank and positive from the stack with no layer, so the calculation doesn't show which way it moves a threshold.", "threshold_shift_of_all_cells_V": {"mean": -0.202, "standard_error": 0.075, "cells": 128, "mean_from_the_stack_with_no_layer": 0.011}, "r2SCAN": {"vacuum_step_hafnia_less_silica_eV": -0.655, "slab_gap_eV": 1.7, "highest_filled_state_shares": {"Si": 0.0, "O": 0.96, "Hf": 0.04, "V": 0.0, "Y": 0.0}, "lowest_empty_state_shares": {"Si": 0.0, "O": 0.27, "Hf": 0.04, "V": 0.69, "Y": 0.0}, "threshold_shift_V": -1.318, "largest_force_left_eV_per_angstrom": 0.088, "dopants": {"V": {"effective_coordination_number": 4.0, "oxygen_bond_angstrom": 1.723, "share_of_its_oxygens_on_Si": 0.12, "share_of_its_oxygens_on_Hf": 0.88}, "Y": {"effective_coordination_number": 5.76, "oxygen_bond_angstrom": 2.331, "share_of_its_oxygens_on_Si": 0.27, "share_of_its_oxygens_on_Hf": 0.91}}, "Si_O_Si_bridges": 44, "oxygens_on_one_Si": 8, "O_O_bonds": 0}, "structure_from_the_learned_potentials": {"cell_angstrom": [10.5, 10.5, 28.0], "elements": "Si O O O O O Si Si Si O O Si O O O O Si O Si O O Si Si O O O Si O O Si O O Si Si O Si O Si O O Si Si Si O O O O O Si O O O O O O O O O Si O O O Si O Si O Si O O O Si O Hf Hf Hf O O O O O O O O O O O O Hf Hf Hf O O Hf Hf Hf O Hf Hf O Hf Hf O O O O O Hf O O O Hf Hf O Hf O O O Hf O Hf O O O O O O O O Hf O O O O O O Hf Hf Hf O Hf O O O O V V O O O O O O O Y Y O", "tags": "111000101110100101011000000101000111100011001001010100101011011010010101222211222112211111121122212121211122111121112212211112222212212122211122111111111111", "positions_angstrom": [[7.14, 5.133, 10.942], [8.477, 5.118, 9.961], [4.202, 0.584, 9.819], [1.648, 9.165, 5.64], [3.771, 7.743, 5.262], [7.476, 1.032, 5.903], [6.798, 4.128, 13.624], [8.667, 5.42, 8.316], [5.033, 7.54, 11.124], [0.455, 9.864, 12.921], [3.306, 4.906, 11.484], [5.131, 8.196, 6.049], [0.965, 8.421, 10.878], [7.151, 5.95, 8.196], [3.136, 3.356, 7.205], [5.917, 8.896, 11.027], [9.757, 3.975, 6.294], [6.239, 6.484, 10.938], [4.71, 3.02, 7.177], [3.208, 6.419, 14.891], [1.92, 4.251, 9.4], [0.182, 9.459, 6.256], [2.316, 7.725, 5.958], [6.136, 0.165, 7.925], [9.752, 8.157, 5.918], [8.655, 4.036, 7.482], [6.038, 0.501, 6.365], [2.352, 0.248, 11.52], [9.465, 2.635, 5.488], [1.772, 4.575, 10.974], [4.958, 1.707, 6.239], [1.26, 6.576, 5.539], [10.224, 6.617, 6.103], [3.788, 0.893, 11.366], [5.963, 9.983, 18.31], [4.596, 3.936, 11.777], [9.431, 7.43, 12.336], [5.891, 5.716, 7.207], [1.317, 1.88, 8.507], [0.708, 3.971, 7.011], [5.58, 1.157, 9.164], [2.937, 7.287, 13.569], [0.189, 0.71, 8.665], [9.818, 6.382, 7.675], [1.35, 1.574, 14.244], [0.458, 9.828, 7.832], [9.933, 0.17, 5.54], [5.913, 4.028, 10.795], [9.016, 1.282, 6.256], [7.695, 4.856, 12.456], [6.062, 6.858, 6.033], [0.072, 0.315, 10.243], [9.345, 1.273, 7.877], [4.539, 5.926, 8.099], [3.866, 7.557, 9.974], [2.402, 7.455, 7.568], [7.485, 10.137, 12.787], [9.585, 5.311, 5.365], [0.921, 9.974, 11.386], [1.213, 3.302, 11.831], [4.741, 8.423, 7.62], [4.902, 0.23, 12.419], [0.437, 7.171, 11.802], [5.104, 2.772, 8.721], [6.326, 10.319, 11.649], [5.697, 9.625, 5.542], [1.774, 3.389, 8.076], [0.707, 5.791, 10.981], [5.662, 4.224, 6.607], [2.849, 8.868, 14.011], [3.788, 7.325, 8.375], [6.618, 0.913, 10.446], [4.402, 4.69, 22.298], [7.902, 9.942, 22.316], [6.152, 2.026, 21.202], [7.902, 0.91, 20.924], [4.593, 7.851, 16.688], [5.208, 4.32, 13.252], [6.154, 8.648, 22.686], [4.403, 3.437, 20.714], [7.906, 8.692, 20.731], [8.422, 0.22, 17.795], [1.468, 6.93, 13.042], [6.15, 5.837, 22.731], [6.149, 0.591, 22.738], [7.589, 2.669, 17.074], [6.153, 2.359, 19.12], [4.366, 8.554, 18.622], [1.29, 9.971, 14.804], [9.978, 7.458, 17.028], [9.532, 7.804, 18.95], [4.402, 0.91, 20.916], [8.421, 8.248, 13.883], [2.623, 1.006, 17.539], [4.402, 9.944, 22.313], [0.902, 0.911, 20.917], [0.902, 4.691, 22.304], [7.686, 3.876, 18.626], [4.404, 8.69, 20.73], [6.279, 1.183, 17.313], [7.901, 4.69, 22.302], [2.863, 7.213, 18.74], [2.652, 0.594, 22.734], [4.465, 2.029, 17.145], [7.956, 8.019, 16.924], [3.38, 4.758, 17.364], [2.654, 7.28, 21.211], [9.649, 3.398, 22.677], [0.602, 0.82, 17.203], [9.402, 2.08, 15.695], [4.359, 3.538, 18.579], [8.159, 1.004, 14.312], [9.655, 8.65, 22.687], [7.733, 8.892, 18.69], [9.537, 2.52, 18.754], [0.941, 8.533, 16.248], [7.903, 6.165, 20.918], [9.651, 2.029, 21.206], [0.076, 4.069, 14.235], [9.654, 7.281, 21.212], [2.654, 5.839, 22.731], [9.246, 6.756, 15.09], [9.542, 1.847, 12.949], [6.565, 7.894, 14.513], [2.742, 2.363, 19.047], [2.653, 3.398, 22.669], [0.898, 3.438, 20.72], [9.653, 0.593, 22.738], [2.652, 2.027, 21.2], [7.902, 3.438, 20.716], [7.078, 2.562, 13.754], [9.652, 5.838, 22.732], [0.904, 6.163, 20.918], [0.616, 5.797, 16.715], [0.903, 8.689, 20.73], [9.347, 4.853, 15.587], [0.902, 9.945, 22.312], [6.153, 7.281, 21.21], [6.151, 3.396, 22.671], [2.596, 6.41, 16.838], [5.997, 4.836, 18.178], [3.107, 10.049, 18.602], [4.404, 6.163, 20.913], [2.652, 8.651, 22.684], [9.516, 1.501, 17.364], [0.453, 2.659, 13.314], [6.221, 7.53, 19.048], [6.477, 0.381, 15.459], [3.024, 0.1, 15.762], [8.6, 5.285, 17.432], [9.253, 9.781, 14.846], [3.932, 2.465, 11.669], [4.224, 7.361, 12.535], [4.876, 9.352, 14.92], [6.464, 6.477, 16.538], [7.305, 4.844, 15.02]]}, "structure_after_r2SCAN": {"cell_angstrom": [10.5, 10.5, 28.0], "elements": "Si O O O O O Si Si Si O O Si O O O O Si O Si O O Si Si O O O Si O O Si O O Si Si O Si O Si O O Si Si Si O O O O O Si O O O O O O O O O Si O O O Si O Si O Si O O O Si O Hf Hf Hf O O O O O O O O O O O O Hf Hf Hf O O Hf Hf Hf O Hf Hf O Hf Hf O O O O O Hf O O O Hf Hf O Hf O O O Hf O Hf O O O O O O O O Hf O O O O O O Hf Hf Hf O Hf O O O O V V O O O O O O O Y Y O", "tags": "111000101110100101011000000101000111100011001001010100101011011010010101222211222112211111121122212121211122111121112212211112222212212122211122111111111111", "positions_angstrom": [[7.221, 5.342, 10.881], [8.574, 5.22, 9.947], [4.243, 0.65, 9.848], [1.648, 9.165, 5.64], [3.771, 7.743, 5.262], [7.476, 1.032, 5.903], [6.862, 4.545, 13.587], [8.667, 5.42, 8.316], [5.134, 7.748, 11.043], [0.463, 10.097, 12.874], [3.444, 5.118, 11.312], [5.131, 8.196, 6.049], [1.245, 8.682, 10.849], [7.151, 5.95, 8.196], [3.136, 3.356, 7.205], [6.035, 9.102, 10.953], [9.757, 3.975, 6.294], [6.319, 6.688, 10.794], [4.71, 3.02, 7.177], [3.389, 6.89, 14.839], [1.941, 4.33, 9.336], [0.182, 9.459, 6.256], [2.316, 7.725, 5.958], [6.136, 0.165, 7.925], [9.752, 8.157, 5.918], [8.655, 4.036, 7.482], [6.038, 0.501, 6.365], [2.378, 0.592, 11.56], [9.465, 2.635, 5.488], [1.897, 4.811, 10.868], [4.958, 1.707, 6.239], [1.26, 6.576, 5.539], [10.224, 6.617, 6.103], [3.862, 1.11, 11.362], [6.091, 10.736, 18.095], [4.712, 4.162, 11.701], [9.599, 7.733, 12.15], [5.891, 5.716, 7.207], [1.317, 1.88, 8.507], [0.708, 3.971, 7.011], [5.6, 1.199, 9.129], [3.069, 7.668, 13.484], [0.189, 0.71, 8.665], [9.818, 6.382, 7.675], [1.384, 1.954, 14.122], [0.458, 9.828, 7.832], [9.933, 0.17, 5.54], [6.033, 4.208, 10.73], [9.016, 1.282, 6.256], [7.768, 5.21, 12.399], [6.062, 6.858, 6.033], [0.066, 0.413, 10.246], [9.345, 1.273, 7.877], [4.539, 5.926, 8.099], [3.928, 7.677, 9.942], [2.402, 7.455, 7.568], [7.648, 10.502, 12.631], [9.585, 5.311, 5.365], [1.019, 10.203, 11.375], [1.339, 3.595, 11.788], [4.741, 8.423, 7.62], [5.013, 0.428, 12.381], [0.623, 7.43, 11.709], [5.104, 2.772, 8.721], [6.43, 10.531, 11.566], [5.697, 9.625, 5.542], [1.774, 3.389, 8.076], [0.893, 6.07, 10.854], [5.662, 4.224, 6.607], [2.941, 9.267, 13.842], [3.788, 7.325, 8.375], [6.686, 1.101, 10.358], [4.512, 5.506, 22.037], [8.013, 10.758, 22.055], [6.262, 2.842, 20.94], [8.012, 1.726, 20.663], [4.714, 8.554, 16.465], [5.272, 4.652, 13.161], [6.264, 9.464, 22.425], [4.514, 4.253, 20.452], [8.016, 9.508, 20.47], [8.573, 0.884, 17.602], [1.624, 7.186, 12.974], [6.26, 6.653, 22.47], [6.259, 1.407, 22.476], [7.805, 3.347, 16.835], [6.288, 3.091, 18.85], [4.476, 9.307, 18.372], [1.422, 10.378, 14.704], [9.994, 7.965, 16.876], [9.622, 8.489, 18.741], [4.512, 1.726, 20.655], [8.612, 8.722, 13.656], [2.775, 1.741, 17.245], [4.512, 10.76, 22.052], [1.012, 1.727, 20.656], [1.012, 5.507, 22.043], [7.816, 4.579, 18.381], [4.515, 9.506, 20.469], [6.402, 1.905, 17.061], [8.011, 5.506, 22.041], [2.949, 8.008, 18.545], [2.762, 1.41, 22.473], [4.606, 2.761, 16.839], [8.045, 8.643, 16.707], [3.444, 5.509, 17.275], [2.764, 8.096, 20.95], [9.759, 4.214, 22.416], [0.744, 1.458, 17.027], [9.53, 2.53, 15.454], [4.477, 4.254, 18.334], [8.303, 1.423, 14.171], [9.765, 9.466, 22.426], [7.819, 9.588, 18.433], [9.676, 3.23, 18.525], [1.122, 8.938, 16.129], [8.013, 6.981, 20.657], [9.762, 2.844, 20.944], [0.126, 4.523, 14.08], [9.764, 8.097, 20.951], [2.764, 6.655, 22.47], [9.361, 7.264, 14.886], [9.604, 2.249, 12.736], [6.738, 8.421, 14.281], [2.863, 3.084, 18.762], [2.764, 4.214, 22.408], [1.008, 4.254, 20.459], [9.764, 1.409, 22.477], [2.762, 2.843, 20.939], [8.012, 4.254, 20.455], [7.183, 2.997, 13.736], [9.762, 6.654, 22.471], [1.014, 6.979, 20.656], [0.692, 6.319, 16.536], [1.013, 9.505, 20.469], [9.442, 5.392, 15.417], [1.012, 10.761, 22.051], [6.263, 8.097, 20.949], [6.261, 4.212, 22.41], [2.604, 7.119, 16.702], [6.131, 5.516, 17.883], [3.264, 10.837, 18.347], [4.514, 6.979, 20.652], [2.762, 9.467, 22.423], [9.661, 2.14, 17.176], [0.482, 3.058, 13.229], [6.303, 8.268, 18.801], [6.606, 0.91, 15.303], [3.154, 0.621, 15.537], [8.734, 6.021, 17.244], [9.364, 10.22, 14.761], [4.077, 2.673, 11.644], [4.356, 7.647, 12.464], [5.003, 9.922, 14.698], [6.516, 7.13, 16.302], [7.359, 5.372, 14.91]]}, "run_times": ["melt and quench of 2 cells with the learned potential PET-MAD, 64 runs (156 atoms): 1,928 to 7,287 s each on 4 vCPUs (AMD EPYC, Intel Xeon).", "r²SCAN relaxation, 128 runs (156 atoms): 80 to 894 s each on 16 vCPUs (AMD EPYC, Intel Xeon).", "HSE06 single point, 4 runs (156 atoms): 507 to 569 s each on 16 vCPUs (AMD EPYC)."]}